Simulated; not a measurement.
{"formula": "C15H14N4O", "space_group": "P-1", "property": "spin–orbit splittings at the band edges", "method": {"name": "r²SCAN with spin–orbit coupling", "program": "dft", "known_error": "In our tests on 11 semiconductors with no atom heavier than tellurium, r²SCAN's split-off energies were typically 5% under the measured ones (in Carrier and Wei, arXiv:cond-mat/0403409), while its gaps are usually too narrow, and its spin splittings have had only one test against measurement (Sakano et al., arXiv:1205.3005)."}, "notes": ["The bands, and so the gap, were made self-consistent with spin–orbit coupling, with no atom moved.", "The crystal has an inversion, which with time reversal keeps every level twofold, so no band's spins are split.", "Coordinates of k are in the reciprocal axes of the conventional cell.", "The remaining notes are on the crystal's structure and ground state.", "In a crystal of molecules, the gap in r²SCAN+rVV10 was typically 35 to 45% narrower than by G₀W₀ in our tests."], "structure": {"cell": {"a": 6.492, "b": 9.189, "c": 10.799, "alpha": 100.27, "beta": 100.74, "gamma": 96.55}, "sites": [["C", "2i", 0.0293, 0.404, 0.1189], ["C", "2i", 0.0288, 0.5471, 0.1869], ["C", "2i", 0.0267, 0.1298, 0.7602], ["C", "2i", 0.0257, 0.241, 0.5737], ["C", "2i", 0.0637, 0.3119, 0.4751], ["C", "2i", 0.1245, 0.1023, 0.8783], ["C", "2i", 0.1505, 0.2482, 0.7068], ["C", "2i", 0.1592, 0.4052, 0.7883], ["C", "2i", 0.1716, 0.9503, 0.2982], ["C", "2i", 0.1755, 0.8417, 0.4751], ["C", "2i", 0.16, 0.6951, 0.9267], ["C", "2i", 0.2525, 0.4123, 0.465], ["C", "2i", 0.3479, 0.5048, 0.8356], ["C", "2i", 0.3486, 0.6488, 0.9042], ["C", "2i", 0.3726, 0.2095, 0.7023], ["H", "2i", 0.1358, 0.7049, 0.7083], ["H", "2i", 0.1761, 0.3687, 0.0999], ["H", "2i", 0.1762, 0.6248, 0.2205], ["H", "2i", 0.1604, 0.8077, 0.9782], ["H", "2i", 0.2096, 0.4873, 0.4], ["H", "2i", 0.2432, 0.0604, 0.1586], ["H", "2i", 0.3284, 0.4802, 0.5594], ["H", "2i", 0.368, 0.3471, 0.4292], ["H", "2i", 0.3582, 0.0969, 0.6465], ["H", "2i", 0.4355, 0.0919, 0.301], ["H", "2i", 0.4648, 0.2142, 0.799], ["H", "2i", 0.4594, 0.2857, 0.6563], ["H", "2i", 0.4969, 0.4711, 0.82], ["H", "2i", 0.4964, 0.7253, 0.9397], ["O", "2i", 0.2793, 0.935, 0.4148], ["N", "2i", 0.112, 0.7307, 0.6199], ["N", "2i", 0.2115, 0.0832, 0.9771], ["N", "2i", 0.2639, 0.826, 0.5918], ["N", "2i", 0.2831, 0.0523, 0.2526]], "relaxed_in": "r²SCAN+rVV10", "starting_structure": "a measured one from the Crystallography Open Database"}, "values": {"r²SCAN_gap_without_the_coupling_eV": 3.61, "r²SCAN_gap_with_the_coupling_eV": 3.61, "valence_top_at": "zone-boundary point k = (0, 0, 0.5)", "conduction_bottom_at": "near k = (0.08, 0.33, 0.25)", "valence_spin_splitting_meV": 0, "valence_spin_splitting_coefficient_α_eV_Å": 0, "conduction_spin_splitting_meV": 0, "conduction_spin_splitting_coefficient_α_eV_Å": 0}, "ground_state": {"method": "r²SCAN+rVV10", "program": "dft", "energy_above_hull_meV_per_atom": 225, "magnetic_order": "none"}, "notes_on_the_results": {"notes": ["Without the coupling, neither edge is a threefold level that lies clear of the other bands, so no split-off energy is given.", "The remaining notes are on the crystal's structure and ground state.", "Its volume ends 6% smaller than in the measured structure from which it began. The calculation leaves out thermal and zero-point expansion."]}, "run_times": {"this_property": ["r²SCAN single point, 2 runs (68 atoms): 13 s (16 k-points) and 55 s (72 k-points) on 16 vCPUs (Intel Xeon).", "r²SCAN single point with band energies, 3 runs (68 atoms, 16 k-points): from 15 s (bands at 15 k-points) to 56 s (bands at 59 k-points) on 16 vCPUs (Intel Xeon), summing to 1.9 min.", "r²SCAN+SOC single point with band energies (68 atoms, 16 k-points, with a search for the band edges over many further k-points): 50 s on 16 vCPUs (Intel Xeon).", "Together these used 63 vCPU-minutes."]}}